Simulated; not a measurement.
{"formula": "Bi2CoSnO6", "space_group": "P2_1/c", "property": "refractive index and optical absorption", "method": {"name": "r²SCAN+U by independent particles, moved to HSE06's gap, without excitons, local fields, phonons or spin–orbit coupling", "program": "dft", "known_error": "We have no test on magnets, and in our tests on 54 other crystals with direct gaps over 1.2 eV, it missed the refractive index measured below the gap by 3% on average."}, "notes": ["In a magnet one shift for all transitions is crude, and those within an ion's own shell, which colour many such crystals, are missing. If p, d or f levels of Bi form a band edge, spin–orbit coupling mixes them, which can brighten a weak or forbidden transition, though not one that parity forbids, and can shrink the spread between polarisations.", "Spin–orbit coupling, which is left out, narrows the band gap by an estimated 0.43 eV, and may move the onsets by as much.", "The onsets share the error of HSE06's gap. In our tests on 44 magnetic insulators of 3d metals, HSE06 missed the measured gap, mostly an edge of absorption, by 0.7 eV on average, and was usually too wide.", "The remaining notes are on the crystal's structure and ground state.", "In our tests on oxides, the gap in r²SCAN with a U missed measured ones by 0.5 eV on average, and was about as often too wide as too narrow.", "With spin–orbit coupling a gap in r²SCAN+U is usually too narrow, so it needn't be nearer the real one than the gap without.", "r²SCAN+U can choose the wrong magnetic order, or give one to a crystal that really has none."], "caution": "The crystal's structure or ground state is in some doubt; see the notes after the results.", "structure": {"cell": {"a": 5.52, "b": 5.895, "c": 9.603, "beta": 124.59}, "sites": [["Bi", "4e", 0.2408, 0.0475, 0.751], ["Co", "2a", 0, 0, 0], ["Sn", "2d", 0.5, 0, 0.5], ["O", "4e", 0.1361, 0.1825, 0.4506], ["O", "4e", 0.2743, 0.696, 0.4475], ["O", "4e", 0.3668, 0.0367, 0.2507]], "relaxed_in": "r²SCAN+U (U = 2.3 eV on Co)", "starting_structure": "a calculated one from the Alexandria database"}, "values": {"refractive_index_at_long_wavelengths": 2.36, "electronic_permittivity": 5.58, "refractive_index_at_589_nm": 2.46, "refractive_index_at_589_nm_by_polarisation": {"along b": 2.43, "along c": 2.47, "perpendicular to the bc plane": 2.48}, "birefringence_at_long_wavelengths": 0.04, "birefringence_at_589_nm": 0.045, "abbe_number": 19, "onset_of_direct_absorption_at_1_per_μm_eV": 3.87, "onset_above_band_gap_eV": 0.08, "onset_of_direct_absorption_at_10_per_μm_eV": 4.16, "direct_absorption_at_589_nm_per_μm": 0, "efficiency_of_an_ideal_solar_cell_0.5_μm_thick_by_direct_absorption_percent": 0.1}, "ground_state": {"method": "r²SCAN+U", "program": "dft", "energy_above_hull_meV_per_atom": 50, "magnetic_order": "antiferromagnetic"}, "notes_on_the_results": {"notes": ["Every transition is moved up by 0.69 eV, which makes the least direct gap 3.83 eV, as in HSE06. The band gap in HSE06 is 3.79 eV, and without phonons nothing is absorbed between the two.", "The transition across r²SCAN+U's least direct gap is weak: its Kane energy 2|p|²/m is 0.12 eV, as a mean over polarisations. The first transition at that point whose mean Kane energy is 1 eV or more lies 1.19 eV higher.", "Some polarisation reaches 1 per μm at 3.83 eV, and at 3.96 eV all of them do, a spread of 0.13 eV. The first polarisation lies at 45° from c and the last at 38° from a, 88° apart.", "Up to 11 eV, the mean ε₂, smoothed, has a peak of 8.2 at 6.1 eV.", "The remaining notes are on the crystal's structure and ground state.", "The ground state's band edges weren't searched for again with spin–orbit coupling, so its gap with that may be too wide."]}, "run_times": {"this_property": ["HSE06 single point with band energies (40 atoms, 12 k-points, bands at 8 k-points, spin-polarised): 2.2 min on 32 vCPUs (AMD EPYC).", "r²SCAN+U single point with independent-particle optics, 2 runs (40 atoms, 96 k-points, spin-polarised): 3.5 min (1 k-point for the optics, 81 empty bands) and 2.5 h (133 empty bands) on 16 vCPUs (AMD EPYC).", "Together these used 41 vCPU-hours."]}}